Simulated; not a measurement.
{"formula": "SbBO4", "space_group": "I4_1/amd", "property": "elastic stiffness", "method": {"name": "r²SCAN, from the stresses under strains of about 1% with the atoms relaxed, at 0 K", "program": "dft", "known_error": "In our tests of r²SCAN on semiconductors and insulators without moments, the bulk modulus was typically 6% from the measured one (167 crystals), and the shear modulus 4%, mostly too high (57)."}, "notes": ["The constants are the independent ones, in Voigt's notation, with x along a and y in the plane of a and b.", "The first three moduli are a polycrystal's, as Hill's means of Reuss's and Voigt's bounds, and they give the sound speeds and the Debye temperature. The hydrostatic bulk modulus is a single crystal's, in the limit of zero pressure. The minimum conductivity is Cahill's estimate of what vibrations alone would carry in the same solid fully disordered, at high temperature, and isn't the crystal's.", "An elastically stable crystal can still have unstable vibrations.", "The values leave out spin–orbit coupling.", "The remaining notes are on the crystal's structure and ground state.", "The gap in r²SCAN is typically 20 to 30% too narrow, by our tests."], "values": {"bulk_modulus_GPa": 242, "shear_modulus_GPa": 139, "young_modulus_GPa": 350, "poisson_ratio": 0.26, "elastically_stable": true, "elastic_constants_GPa": {"C11": 468, "C12": 16.6, "C13": 171, "C33": 614, "C44": 143, "C66": 68.6}, "density_g_per_cm3": 6.06, "hydrostatic_bulk_modulus_GPa": 233, "bulk_modulus_bounds_GPa": [233, 252], "shear_modulus_bounds_GPa": [127, 150], "universal_anisotropy_index": 1.0, "bulk_over_shear_modulus": 1.75, "young_moduli_along_x_y_z_GPa": [419, 419, 494], "linear_compressibilities_along_x_y_z_per_TPa": [1.85, 1.85, 0.6], "longitudinal_sound_speed_km_per_s": 8.4, "transverse_sound_speed_km_per_s": 4.79, "mean_sound_speed_km_per_s": 5.32, "debye_temperature_K": 762, "minimum_lattice_thermal_conductivity_W_per_m_K": 2.3}, "structure": {"origin_choice": 2, "cell": {"a": 6.235, "c": 5.546}, "sites": [["Sb", "4a", 0, 0.75, 0.125], ["B", "4b", 0, 0.25, 0.375], ["O", "16h", 0, 0.0735, 0.1973]], "relaxed_in": "r²SCAN", "starting_structure": "a calculated one from the Open Quantum Materials Database"}, "ground_state": {"method": "r²SCAN", "program": "dft", "energy_above_hull_meV_per_atom": 91, "magnetic_order": "none"}, "run_times": {"this_property": ["r²SCAN relaxation in a fixed cell for the elastic constants, 3 runs (12 atoms, 192 k-points): from 9 s (5 steps) to 9 s (3 steps) on 16 vCPUs, summing to 27 s.", "r²SCAN relaxation in a fixed cell for the elastic constants (12 atoms, 192 k-points, 4 steps): 18 s on 4 vCPUs (Intel Xeon).", "Together these used 8.4 vCPU-minutes."]}}